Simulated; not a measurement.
{"formula": "RbNbCl6", "space_group": "R-3", "property": "band gap", "method": {"name": "HSE06, without phonons or spin–orbit coupling, but for the values that name the coupling", "program": "dft", "known_error": "We have no test on such crystals, and in our tests on other compounds of early transition metals HSE06 was usually wider than the measured gap, mostly an edge of absorption, by 0.4 to 1.0 eV."}, "notes": ["HSE06's band edges were sought on its k-mesh, at points where the ground state's bands lie at or near their edges, and where its own levels pointed to a narrower gap. So a place that symmetry doesn't fix is usually taken from those bands, and is only rough.", "Coordinates of k are in the reciprocal axes of the conventional cell."], "values": {"band_gap_eV": 3.32, "gap_type": "indirect", "valence_top_at": "near k = (0.3, 0.11, 0.66)", "conduction_bottom_at": "zone-boundary point k = (0.5, 0.5, 0)", "least_direct_gap_eV": 3.37, "least_direct_gap_at": "zone-boundary point k = (0.5, 0.5, 0)", "band_gap_with_spin_orbit_eV": 3.31}, "structure": {"cell": {"a": 9.31, "c": 8.558}, "sites": [["Rb", "3a", 0, 0, 0], ["Nb", "3b", 0, 0, 0.5], ["Cl", "18f", 0.0567, 0.2289, 0.6608]], "relaxed_in": "r²SCAN+rVV10", "starting_structure": "a calculated one from the Open Quantum Materials Database"}, "ground_state": {"method": "r²SCAN+rVV10", "program": "dft", "energy_above_hull_meV_per_atom": 7, "band_gap_eV": 2.5, "magnetic_order": "none"}, "notes_on_the_results": {"notes": ["The gap with spin–orbit coupling is HSE06's, less the 0.01 eV that the coupling takes from the gap in r²SCAN on this structure.", "The remaining notes are on the crystal's structure and ground state.", "The crystal lies 7 meV per atom above another structure of this formula, one from the Materials Project in space group C2/c."]}, "run_times": {"this_property": ["HSE06 single point with band energies (8 atoms, 54 k-points, bands at 5 k-points): 5 s on 16 vCPUs (AMD EPYC).", "r²SCAN single point, 2 runs (8 atoms): 7 s (54 k-points) and 18 s (176 k-points) on 4 vCPUs (Intel Xeon).", "r²SCAN single point with band energies, 4 runs (8 atoms, 54 k-points): from 8 s (bands at 15 k-points) to 12 s (bands at 71 k-points) on 4 vCPUs (Intel Xeon), summing to 37 s.", "r²SCAN+SOC single point with band energies (8 atoms, 54 k-points, with a search for the band edges over many further k-points): 8 s on 16 vCPUs (Intel Xeon).", "Together these used 7.6 vCPU-minutes.", "Of these, the runs added for a study of the band edges with spin–orbit coupling (methods run: r²SCAN, r²SCAN+SOC) used 6.3 vCPU-minutes.", "A calculation may also rest on runs that weren't added for it."]}}